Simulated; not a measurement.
{"formula": "V6FeSn", "space_group": "Pm-3", "property": "relaxed structure and formation energy", "method": {"name": "r²SCAN", "program": "dft", "known_error": "On magnetic metals in our tests, it missed measured formation enthalpies by 0.08 eV per atom and volumes by 2% on average. Its competing phases and elements may have used any of our builds. Put on one zero, their energies agreed within 0.13 meV per atom in nine of ten, but about one magnetic run in fifty ended in another state."}, "notes": ["A learned potential took the relaxation's first steps, and DFT finished it. No distortion of lower symmetry was looked for, except any that an order of spins or orbitals brings, so the crystal may be unstable against one.", "The values with spin–orbit coupling rest on a further run, with no atom moved and the spins started along c. All the others leave it out.", "The hull is built from a list of measured and predicted phases of these elements, in the same method. Most of those were relaxed by a learned potential and then loosely by DFT, which in a few left the potential's cell as it was.", "In our tests the cohesive energies of 22 transition metals missed by 0.4 eV per atom on average, and a compound carries its elements' errors in proportion.", "The states at the Fermi level are averaged over about 0.1 eV.", "The formation energy is relative to bcc V, ferromagnetic bcc Fe and grey Sn.", "Our list of phases has no other structure of this formula, so none was compared.", "r²SCAN puts the magnetic metals Cr, Fe and Co too low in energy beside many of their compounds, so one that has been made can seem unstable, most of all where that element is among its competing phases. In our tests, the formation energies of CoSb, Co₂P, Zr₂Co, HfCo₂, FeGe, FeSi and Cr₃Si lay about 0.1 to 0.2 eV per atom above measured ones, but those of Pt's alloys with Cr or Fe (CrPt₃, FePt, FePt₃ and Fe₃Pt) lay about as far below. r²SCAN puts grey tin, the reference for Sn, about 0.1 eV per atom too far below white tin, the metal (against the real difference in Mehl et al., arXiv:2010.07168). So a metal's formation energy can be about 0.1 eV too high for each Sn atom, as our fit to measured intermetallics also finds, with a wide scatter. That changes its energy above the hull only where elemental Sn is a competing phase.", "r²SCAN can give a metal moments that are too large, or that the real one lacks, and can choose the wrong order."], "caution": "Some of these results are doubtful; see the notes after them.", "structure": {"cell": {"a": 4.809}, "sites": [["V", "6f", 0.2344, 0, 0.5], ["Fe", "1a", 0, 0, 0], ["Sn", "1b", 0.5, 0.5, 0.5]], "relaxed_in": "r²SCAN", "before_relaxation": {"source": "a guess, made by putting other elements into a structure that a learned potential had relaxed, and scaling its cell", "space_group": "Pm-3", "cell": {"a": 4.785}, "sites": [["V", "6f", 0.2395, 0, 0.5], ["Fe", "1a", 0, 0, 0], ["Sn", "1b", 0.5, 0.5, 0.5]]}}, "values": {"formation_energy_eV_per_atom": -0.03, "energy_above_hull_meV_per_atom": 86, "cohesive_energy_eV_per_atom": 4.52, "band_gap_eV": 0.0, "states_at_fermi_level_per_eV_per_atom": 0.94, "unenhanced_sommerfeld_coefficient_mJ_per_K2_per_mol_of_atoms": 2.23, "density_g_per_cm3": 7.17, "volume_Å3_per_atom": 13.9, "magnetic_order": "antiferromagnetic", "kind_of_order_is_decided_in_this_method": true, "net_moment_μB_per_formula_unit": 0.0, "formation_energy_with_spin_orbit_eV_per_atom": -0.031, "band_gap_with_spin_orbit_eV": 0.0, "states_at_fermi_level_with_spin_orbit_per_eV_per_atom": 0.95, "dimensions_of_bonding": 3, "is_polar": false, "nearest_neighbours_Å": {"V–V": 2.25, "V–Fe": 2.66, "V–Sn": 2.72}, "neighbours": {"V": "10 V (1 at 2.25, 1 at 2.55 and 8 at 2.95 Å), 2 Fe at 2.66 Å and 2 Sn at 2.72 Å", "Fe": "12 V at 2.66 Å [distorted icosahedron]", "Sn": "12 V at 2.72 Å [icosahedron]"}, "lowest_mixture_of_other_formulas": [{"formula": "V3Fe", "space_group": "P4/mmm", "share_of_atoms": 0.5, "formation_energy_eV_per_atom": -0.085, "structure_is_by_analogy": true}, {"formula": "V3Sn", "space_group": "Pm-3n", "share_of_atoms": 0.5, "formation_energy_eV_per_atom": -0.147, "structure_is_from": "the Materials Project"}], "energy_above_that_mixture_meV_per_atom": 86}, "notes_on_the_results": {"notes": ["In its magnetic order, a distortion strains the crystal by up to 0.7%, which is averaged out in the structure that is given."]}, "run_times": {"relaxation_and_ground_state": ["The learned potential PET-OMat, first guess at the structure, which DFT may not use (8 atoms): 7 s on 4 vCPUs (Intel Xeon).", "r²SCAN single point, 2 runs (8 atoms, spin-polarised): 18 s (5×5×5 k-mesh) and 2.1 min (432 k-points, light settings) on 4 vCPUs (AMD EPYC).", "r²SCAN relaxation, 2 runs (spin-polarised, 5 steps): 11 s (8 atoms, 432 k-points) and 25 s (16 atoms, 180 k-points) on 16 vCPUs (AMD EPYC).", "r²SCAN single point, 11 runs (8 atoms): from 7 s (432 k-points, light settings) to 48 s (432 k-points, spin-polarised, light settings) on 4 vCPUs (AMD EPYC), summing to 4.5 min.", "r²SCAN single point, 11 runs (spin-polarised): from 10 s (16 atoms, 6×6×6 k-mesh, light settings) to 37 s (16 atoms, 432 k-points) on 16 vCPUs (AMD EPYC), summing to 3.4 min.", "r²SCAN single point with band energies (16 atoms, 432 k-points, bands at 195 k-points, spin-polarised): 68 s on 16 vCPUs (AMD EPYC).", "r²SCAN single point with density of states (16 atoms, 72 k-points, 576-point k-mesh for the density of states, spin-polarised): 24 s on 16 vCPUs (AMD EPYC).", "r²SCAN+SOC single point with density of states (16 atoms, 72 k-points, 576-point k-mesh for the density of states): 90 s on 16 vCPUs (AMD EPYC).", "Together these used 2.3 vCPU-hours."]}}